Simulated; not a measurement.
{"step": "Mo(NH)(OH)* → Mo(OH)N* + H*", "face": "β-Mo₂N(001)", "about": "Part of a network of reactions for the thermal atomic layer deposition of Mo2N on itself. The slab was cut from the crystal at rev-vdW-DF2's lattice (a = 4.244, c = 7.987 Å), and is 10.3 Å thick, with its lowest 67% of atoms held and Mo and N outermost. In rev-vdW-DF2 it had the lowest surface energy of 12 endings with the film's own formula, of 8 low-index faces that aren't polar, each in its smallest cell. In rev-vdW-DF2's tests of this slab with Cl, CO and an adatom, a finer k-mesh than the energies' moved an energy of adsorption by up to 0.03 eV (1.3%), a wider cell (where the site was the same) by 0.01 eV (0.4%), and more held layers by 0.01 eV (0.6%), where the percentages are of those energies' mean size. In rev-vdW-DF2 3.5% of the bulk crystal's phonon modes are imaginary, down to 125i cm⁻¹, so it may distort, though this slab didn't. By that functional's static energies this ending would take up more N wherever the film is stable, so a lone fragment here binds to a face that would probably be partly covered. Vibrations are taken on a rigid slab, so by the reduced mass the stretch of a bond to one of its N, other than H's, can be a quarter or more too low. The film is taken to be this form of the crystal, though it may grow in another, or be amorphous.", "method": "Plane-wave PAW DFT in our DFT code. rev-vdW-DF2 made the structures and vibrations, from starts that learned potentials proposed, and r²SCAN+rVV10, optB88-vdW and RPBE are single points on those structures. optB88-vdW is close kin to rev-vdW-DF2, so their agreement shows little, and RPBE has no dispersion, so it binds large fragments too weakly. A star marks what is adsorbed. Each fragment is alone in its cell on a clean face, where a film that grows is crowded and rough. Energies are electronic, with no zero-point energy unless they say so. The slab is Mo72N36, with its lowest 72 atoms held, in a cell of 1.08 nm² by 27.5 Å, with a dipole correction. Its k-mesh is 2×2 shifted for structures and 3×3 shifted for energies, which are extrapolated from a Gaussian smearing of 0.2 eV. Each energy had a search for lower electronic states. rev-vdW-DF2's also tested for a magnet, and the other methods have spin only where it found one. Wavenumbers are with the slab held still, so by the reduced mass the stretch of a bond to one of its atoms is too low, by up to about half where that atom is much the lighter. Reactants and products are each at their lowest found, and apart, from runs that aren't among those timed here. Atoms count as bonded within 1.22 times the sum of their covalent radii plus 0.1 Å, and hollows of different stacking aren't told apart.", "search": "The learned potential PET-MAD began 18 scans and 40 guesses with the bonds half made, and refined the lowest, which it also tried at 24 other places. Another learned potential climbed from 32 copies of the lowest tops. DFT tried 2 of the lowest paths, and a lower one may exist. Moves between sites and conformers are taken to be faster than the step. One calculator jumped between all these structures, which is the likely cause of any warning on its trajectory's energy.", "known_errors": ["Against 15 barriers of small molecules on Ru, Rh, Ir and NiAl, derived from measurements (three are those of functionals that match molecular beams, one of them RPBE), the mean absolute error was 0.41 eV (46% of the mean size) in rev-vdW-DF2, 0.50 (55%) in r²SCAN+rVV10, 0.35 (39%) in optB88-vdW and 0.16 (18%) in RPBE. On average rev-vdW-DF2 put the 7 from the gas 0.56 eV (77%) too low, the 5 splittings on the surface 0.29 eV (31%) too low and the 3 recombinations 0.28 eV (22%) too high. In rev-vdW-DF2, 29 differences between them of over 0.2 eV (0.87 on average) were 58% off, and 86% had the right sign. So rev-vdW-DF2 missed our pass mark (0.2 eV and 25%, with differences under 50% off and 85% right in sign). RPBE met it. Trends between faces are barely tested. No measured case had a halogen, a precursor or a large ligand, or was on Mo or a silicide.", "In all 26 whole reactions that were checked against tabulated enthalpies (of metal halides, carbonyls and RuO₄), all four methods put the way from the gaseous precursor to the film too far uphill, by a mean 1.6 to 1.9 eV a molecule (47% to 57% of the mean size). Their spread doesn't show this error, and how it's shared among the steps is unknown.", "A random 162 steps were searched again on PET-MAD alone, about three times as hard and from another seed. In rev-vdW-DF2 its top was over 0.1 eV lower (about 14% of a typical barrier) in 24, and that much higher in 11. Only 10 of the lower ones were converged saddles that lead to the products, and those were at most 0.5 eV lower.", "As a test of the program alone, VASP made r²SCAN+rVV10 single points on the same structures for 1099 steps of smaller fragments without spin. Its barriers differed from our DFT code's by a mean 0.004 eV (0.6% of their mean size), and by at most 0.03."], "outcome": "The top is a saddle that was converged on DFT's forces, with a negative curvature along its mode. DFT relaxations from its two sides gave the structures before and after it. Those could stop at 0.05 eV/Å, so either may be a shelf and no true minimum.", "top_above_the_reactants_eV": {"rev-vdW-DF2": 1.24, "r²SCAN+rVV10": 1.29, "optB88-vdW": 1.28, "RPBE": 1.23, "range": "0.06 eV, 5% of their mean size (0.05 eV without RPBE)"}, "reaction_energy_eV": {"rev-vdW-DF2": 0.2, "r²SCAN+rVV10": 0.21, "optB88-vdW": 0.24, "RPBE": 0.21, "range": "0.04 eV, 19% of their mean size (0.04 eV without RPBE)", "signs": "agree"}, "rates": {"about": "By transition-state theory, at kT/h over the highest in free energy of the top and the two sides, with no tunnelling, diffusion or count of equivalent paths. Where two fragments meet, a constant is per site, and is to be multiplied by both coverages. The adsorbate's atoms vibrate harmonically on a rigid slab, with imaginary modes and those under 50 cm⁻¹ raised to that, which understates the entropy of what is loosely bound.", "°C": [200, 300, 400], "forward": {"rev-vdW-DF2_zero_point_change_to_the_top_eV": -0.17, "rev-vdW-DF2_prefactor_over_the_top_at_300_°C_per_s": "1.1e+13", "log10_rate_constant_per_s": {"rev-vdW-DF2": [1.6, 3.6, 5.1], "r²SCAN+rVV10": [1.0, 3.2, 4.7], "optB88-vdW": [1.2, 3.3, 4.8], "RPBE": [1.6, 3.7, 5.1], "range": [0.6, 0.5, 0.4], "range_without_RPBE": [0.6, 0.4, 0.4]}}, "backward": {"rev-vdW-DF2_zero_point_change_to_the_top_eV": 0.0, "rev-vdW-DF2_prefactor_over_the_top_at_300_°C_per_s": "7.8e+12", "log10_rate_constant_per_s": {"rev-vdW-DF2": [1.8, 3.8, 5.1], "r²SCAN+rVV10": [1.4, 3.4, 4.8], "optB88-vdW": [1.8, 3.8, 5.2], "RPBE": [1.9, 3.9, 5.2], "range": [0.5, 0.5, 0.4], "range_without_RPBE": [0.4, 0.4, 0.4]}}}, "in_rev-vdW-DF2": {"apart": {"Mo(NH)(OH)*": "Mo to 4 Mo; N to 1 Mo; O to 1 Mo", "Mo(OH)N*": "Mo to 4 Mo; N to 1 Mo; O to 1 Mo", "H*": "H to 4 Mo"}, "along_the_path": {"before": {"eV_against_the_top_on_the_structures_mesh": -1.24, "parting_N2–H3_Å": 1.02, "bonded": "Mo to 4 Mo; N to 1 Mo; O to 1 Mo"}, "top": {"eV_against_the_top_on_the_structures_mesh": 0.0, "parting_N2–H3_Å": 1.5, "bonded": "Mo to 4 Mo; N to 1 Mo; H to 1 Mo; O to 1 Mo"}, "after": {"eV_against_the_top_on_the_structures_mesh": -1.03, "parting_N2–H3_Å": 3.02, "bonded": "Mo to 4 Mo; N to 1 Mo; H to 4 Mo; O to 1 Mo"}}, "at_the_top": {"bonds_to_the_slab_Å": {"Mo1–Mo(s)": [2.65, 2.66, 2.71, 2.84], "N2–Mo(s)": [2.07], "H3–Mo(s)": [1.85], "O4–Mo(s)": [2.18]}, "own_bonds_Å": {"Mo1–N2": 1.8, "Mo1–O4": 2.05, "O4–H5": 0.97}, "bader_charge_e": -0.79, "bader_charges_e": {"Mo1": 0.86, "N2": -1.01, "H3": -0.03, "O4": -1.17, "H5": 0.56}, "work_function_eV": {"clean": 4.15, "with_it": 4.13}, "d_band_centre_of_the_bonded_atoms_when_clean_eV": -0.3, "largest_move_of_a_slab_atom_Å": 0.16, "wavenumbers_cm-1": "1318i 116 133 176 193 248 270 310 420 526 532 668 769 1418 3684", "structure_Å": "Mo1 0.00 0.00 1.52; N2 1.19 1.31 1.83; H3 1.87 2.53 1.25; O4 -1.42 -1.42 1.91; H5 -2.23 -1.47 2.45; Mo(s) -1.58 -1.56 -0.25; Mo(s) 1.46 1.48 -0.22; Mo(s) -1.49 1.35 -0.23; Mo(s) 1.37 -1.45 -0.22"}}, "run_times": ["a search for a fragment's poses with the learned potential PET-MAD (113 atoms): 499 s on 16 vCPUs (AMD EPYC).", "a search for a step's saddles with the learned potential PET-MAD (113 atoms): 1,363 s on 16 vCPUs (AMD EPYC).", "rev-vdW-DF2 search for a saddle and its ends in our DFT code, with the learned potential PET-MAD choosing the steps (113 atoms): 1,522 s on 16 vCPUs (Intel Xeon).", "rev-vdW-DF2 relaxation of a slab in our DFT code (108 atoms): 56 s on 16 vCPUs (AMD EPYC).", "rev-vdW-DF2 single point on a slab in our DFT code, with a search for lower electronic states, 3 runs (108 to 113 atoms): 31 to 1,487 s each on 16 vCPUs (AMD EPYC, Intel Xeon).", "r²SCAN+rVV10 single point on a slab in our DFT code, with a search for lower electronic states, 2 runs (108 to 113 atoms): 227 to 243 s each on 16 vCPUs (AMD EPYC).", "optB88-vdW single point on a slab in our DFT code, with a search for lower electronic states, 2 runs (108 to 113 atoms): 95 to 107 s each on 16 vCPUs (AMD EPYC, Intel Xeon).", "RPBE single point on a slab in our DFT code, with a search for lower electronic states, 2 runs (108 to 113 atoms): 68 to 122 s each on 16 vCPUs (AMD EPYC, Intel Xeon).", "searches for saddles and their ends with a learned potential, and not DFT (113 atoms): 22 s on one shared H100.", "rev-vdW-DF2 force constants of an adsorbate by finite differences in our DFT code (113 atoms): 496 s on 16 vCPUs (AMD EPYC)."]}